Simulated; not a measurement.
{"material": "amorphous Ge₃₅Se₆₅", "family": "selector and phase-change alloys", "design": {"base": "Se", "second": "Ge", "second_percent": 35, "third": null, "third_percent": 0, "fourth": null, "fourth_percent": 0}, "nominal_atomic_percent": {"Ge": 35.0, "Se": 65.0}, "method": "A learned potential (a NEP) cooled 6 melts of about 100 atoms (starting temperature 1200 K) at 0.7 K/ps, under 0.3 GPa, and another, PET-MAD, annealed them. r²SCAN+rVV10 then relaxed each glass's atoms and volume at 0 K. The melts were cooled under a load, which was chosen to bring six trial glasses near their measured densities. So fast a quench leaves more disorder than a real glass has, and the composition may really crystallise or unmix. VASP then calculated the cells in r²SCAN+rVV10 at one k-point, without spin. A cell counts as relaxed if no force is over 0.15 eV/Å. A learned potential proposes how the ions follow a strain or a field, and directions in which it slides are pinned. That can leave one cell's modulus a fifth too high. The moduli are Voigt's averages, an upper bound. Neighbours are counted within 0.4 Å of the sum of their covalent radii but not across four-membered rings, and their means are over the atoms. The mean bond length averages each kind of bond's median. The formation energy is from the elements' crystals and molecules, whose runs had their own cutoff and k-meshes, with no correction. The electrons' responses are plain r²SCAN's. The spectrum is of independent electrons on a finer mesh, with the empty bands raised by HSE06's shift. Tauc's line is fitted where α is 100,000 to 400,000 per cm. The index is at 1550 nm, from that spectrum alone. The index leaves out the defects' absorption, below the Tauc gap or under 0.25 eV in r²SCAN. A nearly gapless cell's index can be a fifth from the others'.", "check_against_measurements": {"summary": "Against measurements on chalcogenide films and glasses, this method's mean error, and its root-mean-square error in a change, were: density 3% low and 4% (32 cases, and 1 with no value); Young's modulus 14% low and 20% (32 cases); index 7% high and 11% (18 cases); dielectric constant κ 4% high and 24% (8 cases, and 2 with no value); Tauc gap 22% low and 29% (27 cases). Over amorphous materials of all sorts, they were 1% high and 2% for 50 bond lengths, and 1% high and 13% for 53 coordination numbers. Between like materials the Tauc gap did no better than predicting no change. There were too few cases to judge dielectric constant κ. No formation energy or thermal conductivity was compared.", "properties": {"density": {"bar": "met", "least_change_taken_as_resolved": "10%"}, "Young's modulus": {"bar": "missed, with an error in a change of 20%, against a bar of 13% and 44% for predicting no change", "least_change_taken_as_resolved": "22%"}, "refractive index": {"bar": "missed, with an error in a change of 11%, against a bar of 3.5% and 22% for predicting no change", "least_change_taken_as_resolved": "13%"}, "mean bond length": {"bar": "missed, with an error in a change of 2.7% among films, against a bar of 2% and 22% for predicting no change", "least_change_taken_as_resolved": "4%"}, "mean coordination number": {"bar": "missed, with an error in a change of 13% (15% among films), against a bar of 10% and 69% for predicting no change", "least_change_taken_as_resolved": "17%"}}, "failed": {"Tauc gap, between like materials": "an error in a change of 29%, against a bar of 9% and 24% for predicting no change"}}, "remarks": ["Tauc's line is fitted to the cells' mean r²SCAN spectrum of independent electrons, raised by that much, where α is 100,000 to 400,000 cm⁻¹."], "density_g_per_cm3": {"mean": 4.23, "standard_error": 0.032, "cells": 6}, "youngs_modulus_gpa": {"mean": 16.107, "standard_error": 1.178, "cells": 6}, "refractive_index": {"mean": 2.54, "standard_error": 0.018, "cells": 4}, "static_dielectric_constant": {"mean": 8.97, "standard_error": 0.255, "cells": 4}, "tauc_gap_ev": {"mean": 1.35, "standard_error": 0.067, "cells": 4}, "mean_coordination": {"mean": 2.69, "standard_error": 0.004, "cells": 6}, "mean_bond_length_angstrom": {"mean": 2.385, "standard_error": 0.001, "cells": 6}, "formation_energy_ev_per_atom": {"mean": -0.199, "standard_error": 0.002, "cells": 6}, "reuss_lower_bound_on_youngs_modulus_gpa": 13.608, "neighbours": {"Ge": {"Ge": {"number": 0.105, "median_distance_angstrom": 2.539}, "Se": {"number": 3.752, "median_distance_angstrom": 2.383}}, "Se": {"Ge": {"number": 2.021, "median_distance_angstrom": 2.383}, "Se": {"number": 0.041, "median_distance_angstrom": 2.36}}}, "spectrum": {"note": "Near and below the gap it includes the defect states that so fast a quench leaves.", "photon_energy_ev": [0.3, 0.8, 1.3, 1.8, 2.3, 2.8, 3.3, 3.8, 4.3], "epsilon_2": [0.0, 0.0, 0.031, 0.521, 1.768, 3.678, 4.896, 5.074, 5.593]}, "notes_on_the_results": {"remarks": ["HSE06's highest filled and lowest empty levels at Γ, which may be a defect's, lie 1.52, 1.87, 1.29, 1.31 eV apart in the cells. It puts the six levels on each side of the gap 0.54 eV further apart, on average, than r²SCAN does.", "The cells' own indices are 2.493, 2.561, 2.530, 2.577, and those cells' mean density is 4.244 g/cm³."]}, "run_times": ["melt and quench on a learned NEP in LAMMPS, and an anneal on PET-MAD-S 1.6, 6 runs (100 atoms): 713 to 1,383 s each on 4 vCPUs (AMD EPYC, Intel Xeon).", "r²SCAN+rVV10 relaxation in VASP, 6 runs (100 atoms): 389 to 2,825 s each on 16 vCPUs (AMD EPYC, Intel Xeon).", "r²SCAN response to a field in VASP, 4 runs (100 atoms): 1,396 to 2,297 s each on 16 vCPUs (AMD EPYC).", "r²SCAN+rVV10 force constants in VASP, 4 runs (100 atoms): 418 to 488 s each on 16 vCPUs (AMD EPYC, Intel Xeon).", "r²SCAN+rVV10 elastic constants in VASP, 6 runs (100 atoms): 781 to 1,011 s each on 16 vCPUs (AMD EPYC, Intel Xeon).", "HSE06 levels in VASP, 4 runs (100 atoms): 139 to 210 s each on 16 vCPUs (AMD EPYC, Intel Xeon).", "r²SCAN optical spectrum in VASP, 4 runs (100 atoms): 366 to 671 s each on 16 vCPUs (AMD EPYC, Intel Xeon)."]}